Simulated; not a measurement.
{"formula": "Ba(AsF6)2", "space_group": "P1", "property": "point defect", "of": {"defect": "interstitial H"}, "method": {"name": "HSE06 supercell at one k-point, with the atoms held where r²SCAN+rVV10 left them after a search in PBEsol, and corrected for its size", "program": "VASP 6.6.1, with our DFT code for the band gap and the permittivities, and pydefect 0.10.1 for the correction", "known_error": "Hydrogen's levels were 0.09 eV from measured ones on average in eight semiconductors, though in wide gaps it came out deep where a shallow state is also seen."}, "notes": ["Charges from +1 to −1 were calculated, in a supercell of 60 atoms whose images lie 9.8 Å apart. There, at one mean-value k-point, away from Γ, VASP relaxed eleven defect structures with PBEsol, and then, with r²SCAN+rVV10, the best at each charge that the defect held. A relaxation stops, often at its first step in the second functional, once it is predicted to gain under 4 meV more in the first or 8 meV in the second, and that gain is counted. One that runs out of steps may have up to 50 meV left. The size correction (after Kumagai and Oba) uses a static permittivity of 3.8 to 4.9 by axis.", "Only its likeliest places were calculated, so a lower one may have been missed. Only the nearest neighbours are listed, so longer bonds may be left out.", "The remaining notes are on the crystal's structure and ground state.", "The gap of a halide in r²SCAN+rVV10 is typically 25 to 35% too narrow, by our tests."], "caution": "Some of these results are doubtful; see the notes after them.", "values": {"host_band_gap_eV": 8.05, "stable_charges": [1, -1], "transition_levels": [{"charges": "+1/-1", "above_valence_band_eV": 5.15, "below_conduction_band_eV": 2.9}]}, "structure": {"cell": {"a": 4.907, "b": 5.307, "c": 9.556, "alpha": 76.6, "beta": 74.54, "gamma": 62.52}, "sites": [["Ba", "1a", 0, 0, 0], ["As", "1a", 0.4859, 0.5433, 0.2646], ["As", "1a", 0.9002, 0.6747, 0.7371], ["F", "1a", 0.0508, 0.512, 0.9065], ["F", "1a", 0.1001, 0.8836, 0.7138], ["F", "1a", 0.0845, 0.7476, 0.2861], ["F", "1a", 0.2105, 0.407, 0.652], ["F", "1a", 0.4546, 0.4612, 0.0965], ["F", "1a", 0.4509, 0.2412, 0.3538], ["F", "1a", 0.5191, 0.8523, 0.1496], ["F", "1a", 0.5228, 0.6446, 0.4104], ["F", "1a", 0.5892, 0.9331, 0.8489], ["F", "1a", 0.6913, 0.4653, 0.7942], ["F", "1a", 0.7356, 0.8453, 0.5885], ["F", "1a", 0.8889, 0.3548, 0.2093]], "relaxed_in": "r²SCAN+rVV10", "starting_structure": "a guess, made by putting other elements into another crystal's structure, and relaxing or resizing it with learned potentials"}, "ground_state": {"method": "r²SCAN+rVV10", "program": "our DFT code", "energy_above_hull_meV_per_atom": 0, "magnetic_order": "none"}, "notes_on_the_results": {"notes": ["VASP then ran HSE06 on three of the defect's structures and on the perfect cell, with the atoms held. Those are the states that were stable in r²SCAN or might become so, and the hybrid hasn't tested any other charge. The valence-band top is the perfect cell's highest level, moved by r²SCAN's step from its k-point to the true top, and the gap of 8.1 eV is HSE06's by our DFT code.", "As the Fermi level rises through the gap, the defect's charge goes from +1 to −1. (+1/−1) lies 5.15 eV above the valence-band top and 2.90 eV below the conduction-band bottom. It takes more than one electron at once (negative U), and there the charge 0 lies 0.18 eV higher.", "Counting from the valence-band top, the study from r²SCAN+rVV10's energies, in the same gap, has (+1/−1) at 5.08 eV.", "At a charge of +1, it has 2 F at 1.06 to 1.27 Å. At a charge of −1, it has 1 F at 0.94 Å, and one F atom has moved 1.6 Å towards it.", "HSE06 often makes so wide a gap too narrow, by a few tenths of an eV or, in the widest, by over 2 eV, so levels may lie further from one edge or both than is given, and one just inside the true gap may be missed."]}, "run_times": {"this_property": ["Our DFT code, r²SCAN single point (15 atoms, 60 k-points): 22 s on 4 vCPUs (AMD EPYC).", "Our DFT code, r²SCAN single point (15 atoms, 192 k-points): 12 s on 16 vCPUs (AMD EPYC).", "Our DFT code, r²SCAN single point with band energies, 2 runs (15 atoms, 60 k-points): 9 s (bands at 52 k-points) and 17 s (bands at 176 k-points) on 16 vCPUs (AMD EPYC).", "Our DFT code, HSE06 single point with band energies (15 atoms, 24 k-points, bands at 2 k-points): 84 s on 16 vCPUs (AMD EPYC).", "Our DFT code, r²SCAN single point with band energies (15 atoms, 96 k-points, bands at 4 k-points): 11 s on 16 vCPUs (AMD EPYC).", "Our DFT code, r²SCAN DFPT Γ-point phonons, permittivity and Born charges with their ground state (15 atoms, 60 k-points, further k-points of its own for the field's response): 45 s on 16 vCPUs (AMD EPYC).", "pydefect, finite-size charge corrections, 13 runs: 2 to 3 s each on 4 vCPUs, summing to 30 s.", "Its runs, timed or not, include those on the perfect crystal, and the semilocal search for the defect's structures."]}}